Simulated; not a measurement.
{"formula": "Ca4Bi3", "space_group": "I-43d", "property": "optical response and colour of a metal", "method": {"name": "r²SCAN+rVV10", "program": "dft", "known_error": "In our tests on 21 metals, its reflectance near 633 nm missed the measured one by 4 percentage points in the median, but by 19 to 28 in copper, TiN and AuAl₂, and in an earlier test by 38 in VN."}, "notes": ["The spectrum is that of independent particles, without local fields or spin–orbit coupling. The free electrons' damping isn't calculated, but taken as 0.1 eV. The transitions between bands are smeared by 0.1 eV, and their lifetimes, which would smooth peaks and dips, are left out.", "A reflectance is a flat surface's at normal incidence, and the colour is that of its mirror reflection in daylight. They and ε are means over polarisations. The film is free-standing and has that mean ε, and the sunlight is AM1.5G. The sphere is far smaller than the wavelength, and a value for a range is a mean over photon energy.", "The lowest plasmon is taken as the first energy at which ε₁ rises through zero with an ε₂ under 2, or under 5 if that zero is sharp. The strongest peak of energy loss can lie far higher. Over 8 eV ε₁ often grazes zero, so the plasmon can be many eV wide, and another zero could have counted. Its energy hasn't been tested against measurement."], "caution": "The crystal's structure or ground state is in some doubt; see the notes after the results.", "values": {"unscreened_plasma_energy_of_free_electrons_eV": 1.91, "lowest_plasmon_eV": 12.61, "interband_onset_eV": null, "reflectance_percent": {"450 nm": 42, "550 nm": 37, "633 nm": 29, "650 nm": 27}, "permittivity_at_633_nm": {"ε1": 11, "ε2": 1.4}, "interband_ε2": {"0.5 eV": 43, "0.75 eV": 16, "1 eV": 5.2, "1.25 eV": 5.4, "1.5 eV": 3.3, "2 eV": 1.9, "3 eV": 13, "5 eV": 8.7}, "colour_CIELAB": {"L*": 67, "a*": -4, "b*": -7, "C*": 8}, "sunlight_absorbed_by_an_opaque_piece_percent": 65, "daylight_through_a_10_nm_film_percent": 45, "absorption_of_a_small_sphere_in_water_um2_per_um3": {"400 to 700 nm": 8.2, "700 to 1350 nm": 9.8}, "mean_interband_ε2_from_800_to_2500_nm": 12}, "structure": {"cell": {"a": 9.593}, "sites": [["Ca", "16c", 0.0745, 0.0745, 0.0745], ["Bi", "12a", 0.375, 0, 0.25]], "relaxed_in": "r²SCAN+rVV10", "starting_structure": "a calculated one, made by putting other elements into a structure from the Materials Project or the Crystallography Open Database and relaxing it with the learned potential PET-OMat"}, "ground_state": {"method": "r²SCAN+rVV10", "program": "dft", "energy_above_hull_meV_per_atom": 0, "magnetic_order": "none"}, "notes_on_the_results": {"notes": ["The mean ε₁ first rises through zero at 0.31 eV, but with an ε₂ of 42 that is too damped to count as a plasmon. The lowest zero that is sharp, or has little loss, is the plasmon at 12.61 eV.", "Up to 8 eV, the mean ε₂ of the transitions between bands has local peaks of 43 at 0.5 eV, 13 at 2.8 eV and 12 at 4.6 eV. It is already over 1 at 0.3 eV, the lowest energy that is looked at, so no onset is given. A clear window, in which it stays under 1 just above the plasmon, is looked for only where the plasmon lies under 5 eV.", "Between 0.5 and 5 eV, a small sphere of it in water absorbs with its most prominent peak at 0.98 eV, where its cross-section for each volume is 18 μm² per μm³ and ε is −2.4 + 5.8i. By 5 eV that cross-section has risen further, to 61. The sphere's plasmon needs ε₁ near −3.5 and a small ε₂.", "The remaining notes are on the crystal's structure and ground state.", "Spin–orbit coupling takes the ground state's density of states at the Fermi level from 0.71 to 0.42 per eV per atom. So large a change may come from a sharp peak, and is then unreliable."]}, "run_times": {"this_property": ["r²SCAN+rVV10 single point with independent-particle optics (14 atoms, 6×6×6 k-mesh, 244 bands, k·p interpolation between the k-points): 2.7 min on 4 vCPUs (AMD EPYC)."]}}